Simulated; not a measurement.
{"formula": "Cu2SnS3", "space_group": "Cc", "property": "relaxed structure and ground state", "method": {"name": "PBE0", "program": "dft", "in_general": "The crystal is relaxed with density functional theory in a plane-wave PAW code, using PBE0, a hybrid functional with a quarter of exact exchange, with spin. DFT starts from a learned potential's guess (PET-MAD or PET-OMat) where that lies near the starting structure, and from the starting structure too where the guess goes far. A few collinear magnetic orders are tried wherever a moment survives, and the relaxation keeps the starting symmetry unless such an order lowers it. All this is at 0 K, for perfectly ordered crystals, without zero-point energy, spin–orbit coupling, a Hubbard U or long-range dispersion forces. Here r²SCAN relaxes each crystal first and searches its magnetic orders. PBE0 then relaxes it again on a coarser k-mesh, and its energy is corrected to the usual mesh by the change that r²SCAN shows between the two. In HSE06, where we tested it, that leaves an error of about 2 meV per atom in an insulator, and up to 20 in a metal. Where both functionals give a crystal no moments and a gap of over 0.15 eV, and r²SCAN shows that the coarser mesh displaces its structure, that is corrected in the same way.", "caveats": ["PBE0 is meant for wide gaps. In our tests, those that it put under 5 eV were 0.5 eV too wide on average, though ZnO's and AgCl's were a little too narrow."]}, "values": {"volume_Å3_per_atom": 20.31, "density_g_per_cm3": 4.66, "formation_energy_eV_per_atom": -0.445, "band_gap_eV": 1.42, "least_direct_gap_eV": 1.42, "magnetic_order": "none"}, "structure": {"cell": {"a": 6.674, "b": 11.574, "c": 6.69, "beta": 109.43}, "sites": [["Cu", "4a", 0, 0.083, 0], ["Cu", "4a", 0.014, 0.2481, 0.4999], ["Sn", "4a", 0.0266, 0.4081, 0.0188], ["S", "4a", 0.3798, 0.086, 0.1254], ["S", "4a", 0.3819, 0.2561, 0.6341], ["S", "4a", 0.4037, 0.4153, 0.1332]], "relaxed_in": "PBE0", "starting_structure": "a measured one from the Crystallography Open Database", "before_relaxation": {"space_group": "Cc", "cell": {"a": 6.656, "b": 11.525, "c": 6.658, "beta": 109.51}, "sites": [["Cu", "4a", 0, 0.0832, 0], ["Cu", "4a", 0.0045, 0.2475, 0.4996], ["Sn", "4a", 0.007, 0.4147, 0.0023], ["S", "4a", 0.3563, 0.0905, 0.0967], ["S", "4a", 0.3751, 0.2679, 0.6327], ["S", "4a", 0.4043, 0.4104, 0.1094]]}}, "measured": ["Measured at an unlisted temperature: a = 6.656 Å, b = 11.525 Å, c = 6.658 Å and β = 109.51° (Kumar et al., Journal of Materials Chemistry A, 2021; COD 7246217). The relaxed volume is 1.2% larger. In the measured cell, the relaxed fractional coordinates put every atom within 0.16 Å of its measured place. One Sn atom's 4 nearest S in the measured crystal lie at a mean of 2.51 Å, and in the relaxed one the same atoms lie at a mean of 2.43 Å. Either the calculation or the measurement may be at fault, since published coordinates are often much less sure than the cell."], "notes_on_the_results": {"notes": ["Relaxed Cu₂SnS₃: space group Cc, 12 atoms in the primitive cell, 20.31 Å³ per atom, 4.66 g/cm³", "Neighbours: Cu1 has 4 S (1 at 2.31, 2 at 2.32 and 1 at 2.39 Å) [CuS₄ tetrahedron, angles 105 to 114°]. Cu2 has 4 S (2 at 2.31, 1 at 2.32 and 1 at 2.39 Å) [CuS₄ tetrahedron]. Sn has 4 S (1 at 2.37, 1 at 2.38 and 2 at 2.48 Å) [SnS₄ tetrahedron, angles 103 to 115°]. S1 has 2 Cu at 2.39 Å and 2 Sn at 2.48 Å. S2 has 3 Cu (1 at 2.31 and 2 at 2.32 Å) and 1 Sn at 2.37 Å. S3 has 3 Cu (2 at 2.31 and 1 at 2.32 Å) and 1 Sn at 2.38 Å. The shortest Cu–Sn distance is 3.69 Å, Cu–Cu 3.79 Å and Sn–Sn 3.96 Å.", "Formation energy: −0.445 eV per atom, from fcc Cu (space group Fm-3m), grey Sn (space group Fd-3m) and orthorhombic S₈ (space group Fddd).", "Magnetism: no moments. No lower state with moments came from a search in r²SCAN, or from a start with high spins in PBE0.", "r²SCAN had relaxed the crystal to 19.98 Å³ per atom.", "Band gap (PBE0): 1.42 eV, direct, at Γ. On this structure r²SCAN's gap is 0.05 eV, and its least direct gap is 0.08 eV. PBE0 is meant for wide gaps. In our tests, those that it put under 5 eV were 0.5 eV too wide on average, though ZnO's and AgCl's were a little too narrow."]}, "run_times": {"this_calculation": ["r²SCAN single point, 4 runs (12 atoms): from 11 s (63 k-points) to 20 s (192 k-points) on 4 vCPUs (AMD EPYC), summing to 59 s.", "r²SCAN single point, 4 runs (12 atoms): from 12 s to 19 s (both of those: 135 k-points, spin-polarised, light settings) on 16 vCPUs, summing to 60 s.", "r²SCAN relaxation (12 atoms, 84 k-points, 4 steps): 8 s on 16 vCPUs (AMD EPYC).", "PBE0 single point, 3 runs (12 atoms): from 65 s (63 k-points, spin-polarised) to 2.1 min (63 k-points) on 16 vCPUs, summing to 5.1 min.", "PBE0 single point, 2 runs (12 atoms, 63 k-points): 5.0 min and 11 min (spin-polarised) on 16 vCPUs (Intel Xeon).", "PBEsol+U single point (12 atoms, 18 k-points, spin-polarised): 7 s on 4 vCPUs (AMD EPYC).", "PBE0 relaxation (12 atoms, 63 k-points, 6 steps): 3.9 min on 16 vCPUs (Intel Xeon).", "r²SCAN single point with band energies, 3 runs (12 atoms, 192 k-points): from 8 s (bands at 15 k-points) to 26 s (bands at 269 k-points) on 16 vCPUs (AMD EPYC), summing to 45 s.", "PBE0 single point with band energies (12 atoms, 4×4×4 k-mesh, bands at 2 k-points): 41 s on 16 vCPUs (AMD EPYC).", "Together these used 7.4 vCPU-hours."]}}